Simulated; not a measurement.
{"series": "Permittivity and gap: rutile TiO₂ with 2 La for Ti and 1 O vacancy in 8 formula units, in the lowest arrangement found, as a (hkl) film at −2% biaxial strain", "what_changes": "the film's plane", "about": "These values are gathered from the members' own records, and the series may have further members that aren't given here. A pair of members is compared in the methods that have both. The methods disagree on it if two put it in opposite orders, each by more than any stated margin, and it's otherwise too close to tell if one is within that margin. Signs are counted likewise. A percentage is null where the mean size is within the margin. Agreement between methods doesn't show that they're right.", "quantities": [{"quantity": "1000 over the static permittivity normal to the film", "methods_and_checks": ["DFT in VASP at 0 K, in small ordered cells, from structures that the learned potential PET-MAD proposed. Each functional has its own relaxations. A ferroelectric cell's permittivity is that of one frozen domain. So a dopant or strain that makes it more polar can lower it here, and yet raise it at room temperature, by bringing the Curie point nearer. No such permittivity has a check against measurements. Of the checks against measurements that bear on such cells, r²SCAN+rVV10 passed 1 and missed 4, as the members' records say. It missed the check of changes with doping and alloying. A doped cell is one arrangement in one shape of cell, either of which can decide the sign of a change. Undoped rutile TiO₂ is much too soft here. Its permittivity in r²SCAN+rVV10 is about 270 along a and 440 along c, against a measured 90 and 167 at room temperature, and 115 and 251 at 4 K (Samara and Peercy). So it probably turns polar too readily with strain or dopants. In PBEsol even the stress-free crystal distorts, by its vibration at (½, ½, ¼), which the real one doesn't."], "members": [{"member": "(001)", "note": "By formal charges, its ions' shifts give a polarisation in µC/cm² of 10.1 in r²SCAN+rVV10, 8.9 in PBEsol and 9.9 in the LDA. Its own record lists a doubt.", "r²SCAN+rVV10": 38.8, "PBEsol": 36.5, "LDA": 41.6}, {"member": "(110)", "note": "By formal charges, its ions' shifts give a polarisation in µC/cm² of 6.3 in r²SCAN+rVV10, 6.7 in PBEsol and 6.2 in the LDA. Its own record lists a doubt.", "r²SCAN+rVV10": 73.3, "PBEsol": 72.1, "LDA": 74.6}], "agreement": {"margin": 0.7, "all methods": {"on_each_member's_sign": {"agree": 2, "disagree": 0}, "on_each_pair's_order": {"agree": 1, "disagree": 0}}, "PBEsol against r²SCAN+rVV10": {"on_each_member's_sign": {"agree": 2, "disagree": 0}, "on_each_pair's_order": {"agree": 1, "disagree": 0}, "mean_difference": -1.75, "mean_absolute_difference_as_percent_of_the_mean_size": 3.1, "mean_absolute_difference_in_changes_between_members_as_percent_of_their_mean_size": 3.2}, "LDA against r²SCAN+rVV10": {"on_each_member's_sign": {"agree": 2, "disagree": 0}, "on_each_pair's_order": {"agree": 1, "disagree": 0}, "mean_difference": 2.05, "mean_absolute_difference_as_percent_of_the_mean_size": 3.7, "mean_absolute_difference_in_changes_between_members_as_percent_of_their_mean_size": 4.3}}}, {"quantity": "1000 over the mean static permittivity", "methods_and_checks": ["DFT in VASP at 0 K, in small ordered cells, from structures that the learned potential PET-MAD proposed. Each functional has its own relaxations. A ferroelectric cell's permittivity is that of one frozen domain. So a dopant or strain that makes it more polar can lower it here, and yet raise it at room temperature, by bringing the Curie point nearer. No such permittivity has a check against measurements. Of the checks against measurements that bear on such cells, r²SCAN+rVV10 passed 1 and missed 4, as the members' records say. It missed the check of changes with doping and alloying. A doped cell is one arrangement in one shape of cell, either of which can decide the sign of a change. Undoped rutile TiO₂ is much too soft here. Its permittivity in r²SCAN+rVV10 is about 270 along a and 440 along c, against a measured 90 and 167 at room temperature, and 115 and 251 at 4 K (Samara and Peercy). So it probably turns polar too readily with strain or dopants. In PBEsol even the stress-free crystal distorts, by its vibration at (½, ½, ¼), which the real one doesn't."], "members": [{"member": "(001)", "note": "By formal charges, its ions' shifts give a polarisation in µC/cm² of 10.1 in r²SCAN+rVV10, 8.9 in PBEsol and 9.9 in the LDA. Its own record lists a doubt.", "r²SCAN+rVV10": 44.7, "PBEsol": 42.8, "LDA": 46.8}, {"member": "(110)", "note": "By formal charges, its ions' shifts give a polarisation in µC/cm² of 6.3 in r²SCAN+rVV10, 6.7 in PBEsol and 6.2 in the LDA. Its own record lists a doubt.", "r²SCAN+rVV10": 43.2, "PBEsol": 40.5, "LDA": 42.3}], "agreement": {"margin": 0.5, "all methods": {"on_each_member's_sign": {"agree": 2, "disagree": 0}, "on_each_pair's_order": {"agree": 1, "disagree": 0}}, "PBEsol against r²SCAN+rVV10": {"on_each_member's_sign": {"agree": 2, "disagree": 0}, "on_each_pair's_order": {"agree": 1, "disagree": 0}, "mean_difference": -2.3, "mean_absolute_difference_as_percent_of_the_mean_size": 5.2, "mean_absolute_difference_in_changes_between_members_as_percent_of_their_mean_size": 53.3}, "LDA against r²SCAN+rVV10": {"on_each_member's_sign": {"agree": 2, "disagree": 0}, "on_each_pair's_order": {"agree": 1, "disagree": 0}, "mean_difference": 0.6, "mean_absolute_difference_as_percent_of_the_mean_size": 3.4, "mean_absolute_difference_in_changes_between_members_as_percent_of_their_mean_size": 200.0}}}, {"quantity": "the permittivity between fields of ±1 MV/cm normal to the film", "methods_and_checks": ["DFT in VASP at 0 K, in small ordered cells, from structures that the learned potential PET-MAD proposed. Each functional has its own relaxations. Of the checks against measurements that bear on such cells, r²SCAN+rVV10 passed none and missed 1, as the members' records say. A doped cell is one arrangement in one shape of cell, either of which can decide the sign of a change."], "members": [{"member": "(001)", "note": "Its own record lists a doubt.", "r²SCAN+rVV10": 25.7, "PBEsol": 27.3, "LDA": 24.0}, {"member": "(110)", "note": "Its own record lists a doubt.", "r²SCAN+rVV10": 13.6, "PBEsol": 13.9, "LDA": 13.4}], "agreement": {"margin": 0.7, "all methods": {"on_each_member's_sign": {"agree": 2, "disagree": 0}, "on_each_pair's_order": {"agree": 1, "disagree": 0}}, "PBEsol against r²SCAN+rVV10": {"on_each_member's_sign": {"agree": 2, "disagree": 0}, "on_each_pair's_order": {"agree": 1, "disagree": 0}, "mean_difference": 0.95, "mean_absolute_difference_as_percent_of_the_mean_size": 4.8, "mean_absolute_difference_in_changes_between_members_as_percent_of_their_mean_size": 10.7}, "LDA against r²SCAN+rVV10": {"on_each_member's_sign": {"agree": 2, "disagree": 0}, "on_each_pair's_order": {"agree": 1, "disagree": 0}, "mean_difference": -0.95, "mean_absolute_difference_as_percent_of_the_mean_size": 4.8, "mean_absolute_difference_in_changes_between_members_as_percent_of_their_mean_size": 12.4}}}, {"quantity": "the gap, in eV", "methods_and_checks": ["DFT in VASP at 0 K, in small ordered cells, from structures that the learned potential PET-MAD proposed. Each functional has its own relaxations, but for the hybrids and any G₀W₀, which are on the r²SCAN+rVV10 structures. Of the checks against measurements that bear on such cells, HSE06 passed 1 and missed none, as the members' records say. A doped cell is one arrangement in one shape of cell, either of which can decide the sign of a change."], "members": [{"member": "(001)", "note": "Its own record lists a doubt.", "r²SCAN+rVV10": 3.15, "PBEsol": 2.7, "LDA": 2.71, "HSE06": 4.42, "dielectric-dependent hybrid": 4.62}, {"member": "(110)", "note": "Its own record lists a doubt.", "r²SCAN+rVV10": 3.06, "PBEsol": 2.6, "LDA": 2.62, "HSE06": 4.32, "dielectric-dependent hybrid": 4.53}], "agreement": {"margin": 0.02, "all methods": {"on_each_member's_sign": {"agree": 2, "disagree": 0}, "on_each_pair's_order": {"agree": 1, "disagree": 0}}, "PBEsol against r²SCAN+rVV10": {"on_each_member's_sign": {"agree": 2, "disagree": 0}, "on_each_pair's_order": {"agree": 1, "disagree": 0}, "mean_difference": -0.455, "mean_absolute_difference_as_percent_of_the_mean_size": 14.7, "mean_absolute_difference_in_changes_between_members_as_percent_of_their_mean_size": 11.1}, "LDA against r²SCAN+rVV10": {"on_each_member's_sign": {"agree": 2, "disagree": 0}, "on_each_pair's_order": {"agree": 1, "disagree": 0}, "mean_difference": -0.44, "mean_absolute_difference_as_percent_of_the_mean_size": 14.2, "mean_absolute_difference_in_changes_between_members_as_percent_of_their_mean_size": 0.0}, "HSE06 against r²SCAN+rVV10": {"on_each_member's_sign": {"agree": 2, "disagree": 0}, "on_each_pair's_order": {"agree": 1, "disagree": 0}, "mean_difference": 1.27, "mean_absolute_difference_as_percent_of_the_mean_size": 40.7, "mean_absolute_difference_in_changes_between_members_as_percent_of_their_mean_size": 11.1}, "dielectric-dependent hybrid against r²SCAN+rVV10": {"on_each_member's_sign": {"agree": 2, "disagree": 0}, "on_each_pair's_order": {"agree": 1, "disagree": 0}, "mean_difference": 1.47, "mean_absolute_difference_as_percent_of_the_mean_size": 47.3, "mean_absolute_difference_in_changes_between_members_as_percent_of_their_mean_size": 0.0}}}]}